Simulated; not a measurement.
{"formula": "SrLaON", "space_group": "Pmma", "property": "orbital make-up of the electronic states", "method": {"name": "r²SCAN, with Löwdin's projections of the states", "program": "our DFT code", "known_error": "In our tests on 61 crystals, our DFT code and VASP agreed within 0.05 eV on a centre and 1 point on a share nine times in ten, but another choice of orbitals often changes a share by 10 to 60% of itself, and typically moves a centre by 0.1 eV, or by 0.3 for an early metal's d and 0.7 for a metal's p."}, "notes": ["Our DFT code projects the states on free atoms' orbitals, made orthogonal by Löwdin's method, and our own script averages over energy, so counts and shares are approximate.", "A shell's centre is the mean energy of the middle 80% of its filled states, over all its element's atoms, and its marks are the means around their 10% and 90% points. Its count includes its share of the bonds, so a formally empty shell has one too.", "What a shell has below the lowest energy that is counted, as in the 2s bands of N, O and F, is left out, so its count can be short.", "Energies are from the valence-band top, and states are counted down to −12 eV. A shell may have gaps between its marks, so its centre is a mean and needn't be a level. Weight in a distant band can pull a mark far out, and the centre too.", "The shares of the highest filled and the lowest empty state are means over any states that are degenerate with them. Those within 0.3 eV can differ, since a flatter band nearby can outweigh that state.", "The rest of the states lies in shells that aren't named, such as most elements' outer s, or in no orbital, as between the atoms. At the lowest empty state it is so large that the named shells are a poor description. Most metals' empty p shells aren't projected on, so their neighbours' counts and shares take in part of that weight.", "The empty d shell of Sr is projected on for the shares, and not for the counts.", "The d shells of Sr and La are wide enough to take in part of the neighbours' states, so their weight in the filled states can be too high.", "The f shell of La is empty in the free atom, so its count is mixed in from other states, and its weight in the filled states depends much on the projection.", "r²SCAN puts the empty f levels of La too low, so their share of the lowest empty states can be too high.", "The remaining notes are on the crystal's structure and ground state.", "The gap in r²SCAN is typically 20 to 30% too narrow, by our tests."], "values": {"filled_shells": {"La 5d": {"electrons_per_atom": 1.6, "centre_eV": -2.08, "lower_mark_eV": -7.6, "upper_mark_eV": -0.7}, "La 4f": {"electrons_per_atom": 0.2, "centre_eV": -1.51, "lower_mark_eV": -4.8, "upper_mark_eV": -0.3}, "O 2p": {"electrons_per_atom": 5.1, "centre_eV": -2.92, "lower_mark_eV": -3.4, "upper_mark_eV": -2.3}, "N 2p": {"electrons_per_atom": 4.2, "centre_eV": -1.05, "lower_mark_eV": -1.8, "upper_mark_eV": -0.5}}, "shares_within_0.3_eV_of_the_valence_band_top_percent": {"N 2p": 76, "La 4f": 9, "La 5d": 5, "Sr 4d": 4, "the rest": 6}, "shares_within_0.3_eV_of_the_conduction_band_bottom_percent": {"Sr 4d": 31, "La 5d": 28, "La 4f": 5, "N 2p": 3, "O 2p": 2, "the rest": 32}, "shares_of_the_highest_filled_state_percent": {"N 2p": 81, "La 4f": 11, "La 5d": 2, "Sr 4d": 2, "the rest": 5}, "shares_of_the_lowest_empty_state_percent": {"La 4f": 8, "La 5d": 7, "Sr 4d": 1, "the rest": 84}}, "structure": {"cell": {"a": 5.213, "b": 4.547, "c": 7.022}, "sites": [["Sr", "2e", 0.25, 0, 0.1787], ["La", "2f", 0.25, 0.5, 0.6779], ["O", "2e", 0.25, 0, 0.8217], ["N", "2f", 0.25, 0.5, 0.3483]], "relaxed_in": "r²SCAN", "starting_structure": "a calculated one from the Open Quantum Materials Database"}, "ground_state": {"method": "r²SCAN", "program": "our DFT code", "energy_above_hull_meV_per_atom": 91, "magnetic_order": "none"}, "run_times": {"this_property": ["Our DFT code, r²SCAN single point with density of states, 2 runs (8 atoms, 120 k-points, 1,056-point k-mesh for the density of states): 15 to 22 s each on 16 vCPUs (Intel Xeon).", "Of these, the runs added for the analysis of the shells (methods run: r²SCAN) used 5.9 vCPU-minutes.", "Of these, the runs added for the analysis of the band edges (methods run: r²SCAN) used 4.0 vCPU-minutes.", "A calculation may also rest on runs that weren't added for it."]}}